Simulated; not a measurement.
{"formula": "Tl2AgVCl6", "space_group": "C2/m", "property": "magnetocrystalline anisotropy and orbital moments", "method": {"name": "r²SCAN with spin–orbit coupling, in the projected form, by second variation", "program": "dft", "known_error": "Our tests hardly cover such a crystal, and so don't give its error. r²SCAN has no unique form for spins that can tilt. On 60 random magnets with small cells, in the DFT code but with older PAW data and coarser k-meshes, the spin–orbit part in its multicollinear form, which we trust less, differed from the projected form's by a median of 21%, and had the other sign for 6. In the projected form, second variation came within 10% of self-consistent runs for 56 of the 58 of those that had both."}, "notes": ["In the calculated order, spins are opposed in all of the V–V pairs at 6.44 Å and in none at 6.87 Å. The real crystal's pattern can be another.", "Spin–orbit coupling is added to the collinear state by second variation. In r²SCAN the spin moments within atomic spheres are V ±1.74 μB. This calculation leaves out the U, so its moments and gap differ from the ground state's. Without spin–orbit coupling, and on a rough k-mesh, the gap is about 0.9 eV.", "With so heavy an element, second variation can be a third off a self-consistent result.", "The remaining notes are on the crystal's structure and ground state.", "In our tests on five chlorides and bromides, the gap in r²SCAN with a U was up to 1.5 eV too narrow.", "r²SCAN+U+rVV10 can choose the wrong magnetic order, or give one to a crystal that really has none.", "With a U, an order of the d orbitals can distort a crystal far more than it really does."], "caution": "Some of these results are doubtful; see the notes after them.", "values": {"anisotropy_constant_MJ_per_m3": 0.044, "anisotropy_energy_meV_per_magnetic_atom": 0.072, "easy_axis": "b", "hard_axis": "[301]", "direction_is_clear_of_the_known_error": null, "orbital_moments_μB": {"spins along b": {"V": -0.036}, "spins along [−0.08 0 1]": {"V": -0.029}}}, "structure": {"cell": {"a": 11.955, "b": 6.867, "c": 6.44, "beta": 91.46}, "sites": [["Tl", "4i", 0.3348, 0, 0.6846], ["Ag", "2a", 0, 0, 0], ["V", "2c", 0, 0, 0.5], ["Cl", "4i", 0.1638, 0, 0.2903], ["Cl", "8j", 0.0833, 0.2476, 0.7149]], "relaxed_in": "r²SCAN+U+rVV10 (U = 1 eV on V)", "starting_structure": "a calculated one, made by putting other elements into a structure from the Materials Project or the Crystallography Open Database and relaxing it with the learned potential PET-OMat"}, "ground_state": {"method": "r²SCAN+U+rVV10", "program": "dft", "energy_above_hull_meV_per_atom": 20, "magnetic_order": "antiferromagnetic"}, "notes_on_the_results": {"notes": ["These values may be far off, even in sign, since it is an insulator whose V has 2 of one spin's d orbitals, and none of the other's, over 80% full.", "The easiest direction comes out as b. Spins along [−0.08 0 1] cost 0.072 meV per magnetic atom more, and along [301], the hardest, 0.147. The barrier between the first two is K = 0.044 MJ/m³. In our tests on insulators semilocal functionals have missed by as much as this K, so which direction is easiest is in some doubt.", "In meV per magnetic atom, the energy along [−0.08 0 1] less that along b is made of +0.070 from spin–orbit coupling in second variation and +0.002 from the dipolar fields between the atoms (without a sample's shape). Half the change in each element's spin–orbit energy is Tl −0.007, Ag +0.046, V +0.032, Cl −0.002. That splits what two elements cause together equally between them, and would add up to the first part if second order were exact.", "Orbital moments are means over a site's atoms, projected on orthogonalised (Löwdin) atomic orbitals, in second variation, and positive where parallel to the atom's spin.", "The dipolar part is summed over the spin density of the run without spin–orbit coupling. It leaves out each atom's field on itself, taking an atom to be all the points that lie nearest to it.", "In its projected form, r²SCAN sees the spin density only along the direction that is being tested, so a tilt of the spins away from that direction has no exchange field.", "The finest k-mesh has 288 points, with a smearing of 0.05 eV. The directions are compared by their free energies at that smearing. The PAW data and the cutoff, of 462 eV, are the defaults of the DFT code.", "The anisotropy is for 0 K, and includes the dipolar energy. We haven't tested the orbital moments against measurements. The anisotropy belongs to the distorted crystal, and can be quite different in space group P-3m1, with which the relaxation began.", "The remaining notes are on the crystal's structure and ground state.", "The crystal's relaxation began in space group P-3m1 with 10 atoms in the primitive cell, and didn't keep that symmetry."]}, "run_times": {"this_property": ["r²SCAN single point, 2 runs (20 atoms, spin-polarised): 37 s (36 k-points) and 38 s (24 k-points) on 8 vCPUs (Intel Xeon).", "NumPy and SciPy, dipolar sum over the spin density: 16 s on 8 vCPUs (Intel Xeon).", "r²SCAN single point with force-theorem magnetic anisotropy, continued from the converged state, 2 runs (20 atoms, 36 k-points, spin-polarised): 68 s and 3.3 min (288-point k-mesh for the non-self-consistent bands) on 8 vCPUs (Intel Xeon).", "Together these used 48 vCPU-minutes."]}}